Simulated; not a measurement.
{"formula": "Rb3Sb", "space_group": "P6_3/mmc", "property": "electric field gradients and quadrupole couplings", "method": {"name": "r²SCAN+rVV10", "program": "dft", "known_error": "In our tests on 74 crystals, 83 quadrupole couplings of various elements lay typically 10% from the measured ones, and within 25% four times in five, though small ones can be far off."}, "notes": ["The gradients are for atoms at rest. Vzz is the tensor's principal value of largest size. A coupling is the size of eQVzz/h, for the isotope's tabulated quadrupole moment Q (Stone, IAEA, INDC(NDS)-0833, 2021). A site's number counts its element's sites in the structure's order.", "Spin–orbit coupling is left out, which can move the gradients at and beside Sb. In our tests it moved some heavy elements' by next to nothing, and Bi's in Bi₂Se₃ by over half."], "caution": "The crystal's structure or ground state is in some doubt; see the notes after the results.", "values": {"sites": {"Rb1": {"Vzz_1e21_V_per_m2": 8.81, "asymmetry": 0.0, "isotope": "87Rb", "quadrupole_coupling_size_MHz": 28.4, "highest_NQR_line_MHz": 14.2}, "Rb2": {"Vzz_1e21_V_per_m2": -2.57, "asymmetry": 0.0, "isotope": "87Rb", "quadrupole_coupling_size_MHz": 8.29, "highest_NQR_line_MHz": 4.15}, "Sb": {"Vzz_1e21_V_per_m2": 3.09, "asymmetry": 0.0, "Vzz_axis": "along c (towards a neighbouring Rb)", "isotope": "121Sb", "quadrupole_coupling_size_MHz": 40.6, "highest_NQR_line_MHz": 12.2}}}, "structure": {"cell": {"a": 6.306, "c": 11.124}, "sites": [["Rb", "2b", 0, 0, 0.25], ["Rb", "4f", "1/3", "2/3", 0.5837], ["Sb", "2c", "1/3", "2/3", 0.25]], "relaxed_in": "r²SCAN+rVV10", "starting_structure": "a calculated one from the Materials Project"}, "ground_state": {"method": "r²SCAN+rVV10", "program": "dft", "energy_above_hull_meV_per_atom": 0, "magnetic_order": "none"}, "notes_on_the_results": {"notes": ["By Löwdin's projections, Sb's p orbital along the axis of Vzz holds 1.56 electrons, and the two across it 1.59 each on average. These counts move charge from anions to cations, so they compare only between sites with like neighbours, and to about 0.03 electron. In our tests an imbalance of under 0.2 electron followed the gradient poorly.", "The remaining notes are on the crystal's structure and ground state.", "In r²SCAN+rVV10, a gap as narrow as this crystal's is often half the real one, or less."]}, "run_times": {"this_property": ["r²SCAN+rVV10 single point with electric field gradients (8 atoms, 144 k-points): 10 s on 4 vCPUs (AMD EPYC).", "r²SCAN+rVV10 single point (8 atoms, 144 k-points): 17 s on 4 vCPUs (AMD EPYC).", "Together these used 1.8 vCPU-minutes."]}}